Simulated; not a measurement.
{"formula": "V2WRu", "space_group": "P4/mmm", "property": "Bader charges", "method": {"name": "r²SCAN, with Bader's analysis of the density", "program": "our DFT code", "known_error": "In our tests on over 100 crystals, our DFT code's and VASP's mean charges of an element differed by 0.01 e in the median, and by about 0.3 e at most, in perchlorates, where our DFT code's match a calculation with all the electrons."}, "notes": ["A Bader charge is not an oxidation state: in a salt it's usually smaller, and in an alloy it also counts how the atoms share the space.", "Our own script averages the atoms' charges, and gives any maximum of the density on a bond between two like atoms of a non-metal or metalloid to those atoms.", "Electrons between the atoms, as in an electride, count as an atom's unless the density has a maximum there.", "The values leave out spin–orbit coupling."], "structure": {"cell": {"a": 4.287, "c": 3.015}, "sites": [["V", "2e", 0, 0.5, 0.5], ["W", "1a", 0, 0, 0], ["Ru", "1c", 0.5, 0.5, 0]], "relaxed_in": "r²SCAN", "starting_structure": "a calculated one from the Alexandria database"}, "values": {"mean_charges_e": {"V": 0.94, "W": -0.62, "Ru": -1.26}, "mean_basin_volumes_Å3": {"V": 9.7, "W": 17.9, "Ru": 18.2}}, "ground_state": {"method": "r²SCAN", "program": "our DFT code", "energy_above_hull_meV_per_atom": 19, "magnetic_order": "none"}, "run_times": {"this_property": ["Our DFT code, r²SCAN single point with Bader charges (4 atoms, 3,630 k-points): 26 s on 4 vCPUs (Intel Xeon)."]}}